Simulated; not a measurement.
{"formula": "RbN3", "space_group": "I4/mcm", "property": "lattice thermal conductivity", "of": {"temperature_K": 300}, "method": {"name": "the phonons' Boltzmann equation with three-phonon, four-phonon and isotope scattering, and wave-like tunnelling between branches, on forces from r²SCAN", "program": "The DFT code, phono3py 4.13 and FourPhonon 1.3, with our own scripts for the force constants", "known_error": "In our tests near 300 K, some in PBEsol, crystals that were too anharmonic for this method or had imaginary modes came out at 0.3 to 4 times the measured value."}, "notes": ["An element's sites are numbered in the order in which the structure lists them.", "Wavevectors q are in the reciprocal axes of the conventional cell.", "The remaining notes are on the crystal's structure and ground state.", "r²SCAN makes azides too stable beside N₂. So an azide can seem stable though the real one would release energy by giving off N₂.", "The gap in r²SCAN is typically 20 to 30% too narrow, by our tests."], "caution": "Some of these results are doubtful; see the notes after them.", "structure": {"cell": {"a": 6.314, "c": 7.481}, "sites": [["Rb", "4a", 0, 0, 0.25], ["N", "4d", 0, 0.5, 0], ["N", "8h", 0.1318, 0.6318, 0]], "relaxed_in": "r²SCAN", "starting_structure": "a measured one from the Crystallography Open Database"}, "values": {"conductivity_W_per_m_K": null}, "ground_state": {"method": "r²SCAN", "program": "dft", "energy_above_hull_meV_per_atom": 0, "magnetic_order": "none"}, "notes_on_the_results": {"notes": ["The conductivity isn't settled, since the calculation gives its phonons a mean width of 34.2% of their frequencies, counting none as over 100%, which is too wide for the method, whose limit is 8%. That width may be the method's error, since the crystal has stiff bonds, with phonons up to 2149 cm⁻¹, and where such bonds swing, as in a molecular ion, this method can overstate four-phonon scattering. Without four-phonon scattering, whose calculated rates are unsure once they are so high, the mean width would be 7.0%. The fitted force constants give no imaginary phonon.", "The solution itself came to 0.98 W/(m K), as a mean over directions. That and the figures below may be far off, and count as no values. In our tests, crystals that were too anharmonic mostly came out at 0.4 to 0.9 times their measured conductivities, but CuI at 4 times. The force constants were fitted to the forces in 90 randomly displaced supercells, with Born charges found by perturbation theory with r²SCAN.", "By direction, the solution came to 1.27 W/(m K) in the plane of a and b, and 0.41 along c.", "The heat capacity is 1.62 MJ/(m³ K). In displacements as large as classical thermal motion's, the cubic forces are 20% of the harmonic ones. The strongest bonds set that figure, which says little of a loosely held atom. Over all the modes, most of which carry little heat, the phonons' widths are on average 34.2% of their frequencies, and would be 7.0% without four-phonon scattering. Four-phonon collisions make 51% of the scattering of those that carry the heat.", "Half of the heat is carried by phonons below 40 cm⁻¹, and nine tenths below 88, in a spectrum that reaches 2149 and whose widest gap runs from 1366 to 2095. Half is carried by free paths of over 4.3 nm, in modes that hold 1.1% of the heat capacity. Half is carried by phonons that are faster than 1.9 km/s, and half by those that live longer than 2.0 ps. These medians follow whichever modes still carry the heat, so more scattering can raise them. Those figures are of the mean over directions. In the worst one, half of the heat is carried by modes that hold 0.79% of the heat capacity, and the carriers' velocities have a median component that way of 1.3 km/s, and their lifetimes a median of 1.5 ps. In the best, those are 0.51%, 1.5 km/s and 2.0 ps.", "By frequency, in steps of 20 cm⁻¹ from zero, the shares of the heat are 19, 30, 20, 15, 9 and 4%, with 2% above 120. By branch, counted from the lowest at each wavevector, the first 6 carry 13, 33, 28, 3, 12 and 5%, and the other 18 together 6%.", "These are the 8 modes with the largest shares of the heat on this mesh of 1,458 wavevectors, each with its number of equivalent wavevectors, its frequency, speed and lifetime, and their joint share: branch 3 at q = (1/9, 0, 0), ×4, 22 cm⁻¹, 3.6 km/s, 8.5 ps, 4.5%; branch 2 at q = (1/9, 0, 0), ×4, 13 cm⁻¹, 2.1 km/s, 18 ps, 3.4%; branch 3 at q = (1/9, 1/9, 0), ×4, 31 cm⁻¹, 3.7 km/s, 6.4 ps, 2.9%; branch 2 at q = (1/9, 0, 1/9), ×8, 15 cm⁻¹, 2.0 km/s, 11 ps, 2.9%; branch 2 at q = (1/9, 1/9, 0), ×4, 16 cm⁻¹, 1.9 km/s, 23 ps, 2.9%; branch 3 at q = (0, 0, 1/9), ×2, 16 cm⁻¹, 3.2 km/s, 14 ps, 2.5%; branch 2 at q = (1/9, 1/9, 1/9), ×8, 19 cm⁻¹, 1.9 km/s, 11 ps, 2.4%; branch 2 at q = (1/9, 1/9, 2/9), ×8, 25 cm⁻¹, 1.8 km/s, 13 ps, 2.2%. The modes nearest Γ also stand for the longer waves that the mesh misses, so their shares, and those of the lowest frequencies, depend on the mesh. The four-phonon rates are sampled at random, so the lifetime and share of a mode that is scattered mostly that way can be far off.", "It would be 61% higher without four-phonon scattering, the same with one isotope of each element, and the same by relaxation times. Tunnelling between modes gives 62% of it, or 0.61 W/(m K), which is left out of the shares of the heat above. Our own correction for the longest sound waves, which phono3py's mesh samples poorly, gives 4% of the conductivity. In grains of 100 nm, whose walls scatter every phonon, it is 0.94 W/(m K), or 96% as much. Of the heat in those grains, tunnelling aside, half is carried below 44 cm⁻¹ and nine tenths below 90, and the lowest three branches carry 71%. With the bulk crystal's tunnelling, the conductivity within such a grain is 1.23 W/(m K) along a, 1.23 along b and 0.38 along c. Tunnelling isn't calculated again for the mean values without four-phonon scattering, with one isotope of each element and in grains, but is held at 0.61 W/(m K).", "By the fitted force constants, the lowest optical mode at Γ is 69 cm⁻¹, moving the atoms mostly perpendicular to c, with 93% of its kinetic energy on Rb; and the lowest mode of the waves that double the cell, at q = (1/2, 1/2, 0), is 51 cm⁻¹, moving the atoms mostly along c, with 88% of its kinetic energy on Rb and 12% on N (12% on N2).", "At 300 K its phonons are strongly damped. Heat then also shifts their frequencies, which is left out, and can change the value by a third or more. The widths and the four-phonon share may be too high, and the conductivity too low, since the crystal has stiff bonds, with phonons up to 2149 cm⁻¹, and where such bonds swing, as in a molecular ion, this method can overstate four-phonon scattering.", "A separate calculation of its harmonic spectrum, by frozen waves, found no imaginary mode at its own wavevectors."]}, "run_times": {"this_property": ["Drawing of randomly displaced supercells: 1 s on 4 vCPUs (AMD EPYC).", "r²SCAN single point, 92 runs: from 8 s (24 atoms, 4 k-points) to 28 s (40 atoms, 9 k-points) on 4 vCPUs (AMD EPYC), summing to 25 min.", "r²SCAN single point, 2 runs (40 atoms, 12 k-points): 11 to 15 s each on 16 vCPUs (AMD EPYC).", "r²SCAN DFPT permittivity and Born charges with their ground state (8 atoms, 75 k-points, further k-points of its own for the field's response): 7 s on 4 vCPUs (Intel Xeon 6975P-C).", "phono3py and FourPhonon, phonon Boltzmann transport with three-phonon scattering and randomly sampled four-phonon processes, after a fit of force constants to given forces (8 atoms, 1,458 three-phonon q-points): 2.9 min on 16 vCPUs (Intel Xeon).", "Together these used 2.6 vCPU-hours."]}}